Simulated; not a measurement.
{"subject": "Diffusion of Rh along the coincidence interface of Cu(111) with β-Si3N4(0001)", "series": ["Solutes and the host's own atoms diffusing along the coincidence interface of Cu(111) with β-Si3N4(0001), in which the moving element changes", "Diffusion of Rh along interfaces of Cu (fcc), in which the liner or cap changes"], "method": "Plane-wave PAW r²SCAN, at a cutoff of 510 eV, with no spin–orbit coupling, zero-point energy, tunnelling or entropy. The periodic cell has 116 sites and one defect, 7.6 Å from its images. Its size is fixed, as are the atoms at its second interface, 14.0 Å away through the Cu and 11.9 Å on the other side. The perfect crystal's cell has 108 sites, and meshes that are about as dense. A learned potential proposed the defect's forms and the hops between them, some of several atoms at once, from 4.5 Å into the Cu, where heights are negative, to 1.0 Å beyond the interface. The guest wasn't tried on the sites of the Si3N4 or inside that, where it may lie lower. An optimiser of ours then relaxed on r²SCAN's forces the forms that might be lowest, and the forms and saddles of the lowest routes, aiming at 0.03 eV/Å, on 6 k-points and with a Gaussian smearing of 0.25 eV. Those runs had no spin. It passed by those of the host's hops that the potential, corrected by the case's DFT results, put about 0.3 eV or more under their route's top. Hops in which atoms pass from site to site in a ring round the cell were left out. Each relaxed hop was traced from end to end, in steps that move no atom by more than about 1 Å, so a short one may have no points but its ends and its top. No frequencies were calculated. Each energy is a single point on 42 k-points, with a search for lower electronic states, extrapolated from a smearing of 0.15 eV. There the program solves a few k-points and interpolates to the rest, and the search's trials take a coarser mesh. The other methods are such single points on r²SCAN's deciding structures, on 42 k-points, scaled to their own volume of Cu: PBEsol (480 eV, lengths × 0.9964) and RPBE (480 eV, lengths × 1.0269). Lengths, charges and moments are r²SCAN's. A route is a chain of hops that carries Rh on without end, at least partly along the named direction, and its migration barrier is its highest point over that defect's lowest form. A guest and its vacancy or extra atom travel together, within about half the cell's width, so routes on which they part are left out. Each activation energy counts from the lowest state in its own cell, so where the interface binds the mover it can have a higher one than the crystal and still carry more. An activation energy adds the cost of forming that defect from the lowest state of Rh in the same cell, with the host's atoms taken from or given to the perfect crystal.", "known_errors": "In random cases without a gap, a second search, twice as hard and on another potential, changed the easiest direction's value by 0.03 eV on average (2% of the mean value), and by over 0.1 eV in 4 of 32, and the other direction's by 0.02 eV on average (1% of the mean value), and by over 0.1 eV in 3 of 32. In tests, mostly of metals' grain boundaries, a new search in a cell of about twice the area changed the easiest direction's value by 0.15 eV on average (8% of the mean value), and by over 0.1 eV in 7 of 12, and the other direction's by 0.13 eV on average (6% of the mean value), and by over 0.1 eV in 3 of 11. One ordered boundary or interface at 0 K isn't a real one, which is more disordered and has many routes.", "lab_check": "This sort missed its lab check, of activation energies along wires' interfaces. Differences between liners or caps were off by 0.39 eV, or 128% of their measured size. Real liners and caps are often amorphous, and ours are crystals.", "clean_interface": {"method": "r²SCAN", "surface_cells_of_wire_and_partner": [9, 1], "angle_between_their_shortest_lattice_vectors_deg": 0.0, "wire_strain_percent": 0, "partner_principal_strains_percent": [-0.3, -0.3], "wire_thickness_A": 14.0, "partner_thickness_A": 11.8, "wire_atoms_in_a_full_layer": 9, "wire_atoms_added_at_the_interface": -3, "wires_outer_layers": [{"atoms": 6, "spacing_from_the_partners_first_layer_A": 1.36}], "pairs_across_the_interface": {"Cu-N": {"shortest_A": 2.0, "within_2.44_A": {"pairs_per_nm2": 12.0, "mean_A": 2.01}}, "Cu-Si": {"shortest_A": 2.43, "within_2.92_A": {"pairs_per_nm2": 12.0, "mean_A": 2.51}}}, "work_of_parting_one_layer_within_the_wire_J_m2": 2.68, "found_by": "learned potentials' searches over translations and the number of the wire's atoms, with the lowest forms relaxed in r²SCAN. The orientation and termination were chosen, and the interface was kept sharp."}, "doubts": ["Some of these results are doubtful; see the notes after them."], "in_the_perfect_crystal": [{"defect": "Rh on a site", "searched": {"PET-MAD": {"starts": 5, "forms": 1}, "r²SCAN": {"forms": 1}}, "forms": [{"form": "A", "Rh": {"neighbours_A": {"Cu": [2.56, 2.56, 2.56, 2.56, 2.56, 2.56, 2.56, 2.56, 2.56, 2.56, 2.56, 2.56]}, "next_atom_beyond_those_A": 3.58, "Voronoi_volume_A3": 11.9, "from_the_nearest_Cu_site_A": 0.0, "Bader_charge_e": -0.43}, "over_the_lowest_form_eV": {"r²SCAN": 0.0}}], "lowest_form_over_the_lowest_state_of_Rh_here_eV": {"r²SCAN": 0.0, "PBEsol": 0.0, "RPBE": 0.0}}, {"defect": "Rh in place of Cu, with one Cu vacancy", "searched": {"PET-MAD": {"starts": 20, "forms": 6, "paths": 9}, "r²SCAN": {"forms": 6, "paths": 1}}, "forms": [{"form": "A", "Rh": {"neighbours_A": {"Cu": [2.55, 2.55, 2.55, 2.55, 2.55, 2.55, 2.55, 2.55, 2.56, 2.56, 2.56, 2.56]}, "next_atom_beyond_those_A": 3.57, "Voronoi_volume_A3": 11.8, "from_the_nearest_Cu_site_A": 0.01, "Bader_charge_e": -0.44}, "emptiest_Cu_site_before_it_was_emptied": {"neighbours_A": {"Cu": [2.53, 2.53, 2.53, 2.53, 2.53, 2.53, 2.53, 2.53, 2.53, 2.53, 2.53, 2.53]}, "next_atom_beyond_those_A": 3.58, "Voronoi_volume_A3": 11.4}, "nearest_atom_to_that_site_now_A": 2.5, "Rh_to_that_A": 3.57, "over_the_lowest_form_eV": {"r²SCAN": 0.0}}, {"form": "B", "Rh": {"neighbours_A": {"Cu": [2.55, 2.55, 2.56, 2.56, 2.56, 2.56, 2.56, 2.56, 2.56, 2.56, 2.56, 2.56]}, "next_atom_beyond_those_A": 3.56, "Voronoi_volume_A3": 11.9, "from_the_nearest_Cu_site_A": 0.01, "Bader_charge_e": -0.43}, "emptiest_Cu_site_before_it_was_emptied": {"neighbours_A": {"Cu": [2.53, 2.53, 2.53, 2.53, 2.53, 2.53, 2.53, 2.53, 2.53, 2.53, 2.53, 2.53]}, "next_atom_beyond_those_A": 3.58, "Voronoi_volume_A3": 11.4}, "nearest_atom_to_that_site_now_A": 2.49, "Rh_to_that_A": 5.65, "over_the_lowest_form_eV": {"r²SCAN": 0.03}}, {"form": "C", "Rh": {"neighbours_A": {"Cu": [2.55, 2.55, 2.55, 2.56, 2.56, 2.56, 2.56, 2.56, 2.56, 2.56, 2.56, 2.59]}, "next_atom_beyond_those_A": 3.57, "Voronoi_volume_A3": 11.9, "from_the_nearest_Cu_site_A": 0.01, "Bader_charge_e": -0.42}, "emptiest_Cu_site_before_it_was_emptied": {"neighbours_A": {"Cu": [2.53, 2.53, 2.53, 2.53, 2.53, 2.53, 2.53, 2.53, 2.53, 2.53, 2.53, 2.53]}, "next_atom_beyond_those_A": 3.58, "Voronoi_volume_A3": 11.4}, "nearest_atom_to_that_site_now_A": 2.46, "Rh_to_that_A": 5.05, "over_the_lowest_form_eV": {"r²SCAN": 0.06}}, {"form": "D", "Rh": {"neighbours_A": {"Cu": [2.52, 2.53, 2.53, 2.53, 2.55, 2.55, 2.58, 2.58, 2.58, 2.58, 2.58]}, "next_atom_beyond_those_A": 3.5, "Voronoi_volume_A3": 12.8, "from_the_nearest_Cu_site_A": 0.06, "Bader_charge_e": -0.41}, "emptiest_Cu_site_before_it_was_emptied": {"neighbours_A": {"Cu": [2.53, 2.53, 2.53, 2.53, 2.53, 2.53, 2.53, 2.53, 2.53, 2.53, 2.53, 2.53]}, "next_atom_beyond_those_A": 3.58, "Voronoi_volume_A3": 11.4}, "nearest_atom_to_that_site_now_A": 2.47, "Rh_to_that_A": 2.47, "over_the_lowest_form_eV": {"r²SCAN": 0.07}}], "lowest_form_over_the_lowest_state_of_Rh_here_eV": {"r²SCAN": 1.14, "PBEsol": 1.24, "RPBE": 0.98}, "main_hops": [{"hop": 1, "between_forms": ["D", "D"], "atoms_that_move_A": [["Rh", 2.41]], "Rh_at_the_top": {"neighbours_A": {"Cu": [2.41, 2.41, 2.41, 2.41, 2.72, 2.73, 2.73, 2.73]}, "next_atom_beyond_those_A": 3.28, "Voronoi_volume_A3": 14.8, "Bader_charge_e": -0.29}, "top_over_its_two_ends_eV": {"r²SCAN": [1.18, 1.18]}, "top_over_the_lowest_form_eV": {"r²SCAN": 1.25}}], "lowest_route_in_any_direction": {"hops_in_a_repeat": 5, "repeat_A": 2.53, "highest_hop": 1, "migration_barrier_eV": {"r²SCAN": 1.25, "PBEsol": 1.26, "RPBE": 1.13}}}, {"defect": "Rh as an interstitial, or on a site beside an interstitial Cu atom", "not_calculated": "The learned potential put this defect's forms, and any routes that it found, over 1 eV above another's."}], "at_the_interface": [{"defect": "Rh on a site", "searched": {"PET-MAD": {"starts": 21, "forms": 5}, "r²SCAN": {"forms": 3}}, "forms": [{"form": "A", "Rh": {"height_A": -0.71, "neighbours_A": {"N": [2.1], "Si": [2.35], "Cu": [2.49, 2.5, 2.52, 2.55, 2.57, 2.63, 2.63]}, "next_atom_beyond_those_A": 3.01, "Voronoi_volume_A3": 12.6, "from_the_nearest_Cu_site_A": 0.06, "Bader_charge_e": -0.43}, "over_the_lowest_form_eV": {"r²SCAN": 0.0}}], "lowest_form_over_the_lowest_state_of_Rh_here_eV": {"r²SCAN": 0.0, "PBEsol": 0.0, "RPBE": 0.0}}, {"defect": "Rh in place of Cu, with one Cu vacancy", "searched": {"PET-MAD": {"starts": 102, "forms": 69, "paths": 164}, "r²SCAN": {"forms": 16, "paths": 8, "further_tops_looked_at": 1}}, "forms": [{"form": "A", "Rh": {"height_A": -0.68, "neighbours_A": {"N": [2.09], "Si": [2.41], "Cu": [2.5, 2.52, 2.54, 2.56, 2.57, 2.62, 2.64]}, "next_atom_beyond_those_A": 2.87, "Voronoi_volume_A3": 12.9, "from_the_nearest_Cu_site_A": 0.04, "Bader_charge_e": -0.33}, "emptiest_Cu_site_before_it_was_emptied": {"height_A": -0.68, "neighbours_A": {"N": [2.01]}, "next_atom_beyond_those_A": 2.46, "Voronoi_volume_A3": 12.8}, "nearest_atom_to_that_site_now_A": 2.09, "Rh_to_that_A": 4.23, "over_the_lowest_form_eV": {"r²SCAN": 0.0}}, {"form": "B", "Rh": {"height_A": -0.72, "neighbours_A": {"N": [2.1], "Si": [2.35], "Cu": [2.49, 2.49, 2.53, 2.55, 2.57, 2.64, 2.64]}, "next_atom_beyond_those_A": 3.01, "Voronoi_volume_A3": 12.6, "from_the_nearest_Cu_site_A": 0.06, "Bader_charge_e": -0.43}, "emptiest_Cu_site_before_it_was_emptied": {"height_A": -2.75, "neighbours_A": {"Cu": [2.49, 2.49, 2.51, 2.51, 2.51, 2.51, 2.51, 2.51, 2.52, 2.56]}, "next_atom_beyond_those_A": 3.47, "Voronoi_volume_A3": 13.0}, "nearest_atom_to_that_site_now_A": 2.41, "Rh_to_that_A": 4.21, "over_the_lowest_form_eV": {"r²SCAN": 0.09}}, {"form": "C", "Rh": {"height_A": -0.74, "neighbours_A": {"N": [2.08], "Si": [2.32], "Cu": [2.45, 2.48, 2.57, 2.64, 2.68, 2.69]}, "next_atom_beyond_those_A": 3.11, "Voronoi_volume_A3": 14.1, "from_the_nearest_Cu_site_A": 0.17, "Bader_charge_e": -0.48}, "emptiest_Cu_site_before_it_was_emptied": {"height_A": -0.68, "neighbours_A": {"N": [2.01]}, "next_atom_beyond_those_A": 2.46, "Voronoi_volume_A3": 12.8}, "nearest_atom_to_that_site_now_A": 2.12, "Rh_to_that_A": 2.31, "over_the_lowest_form_eV": {"r²SCAN": 0.09}}, {"form": "D", "Rh": {"height_A": -2.65, "neighbours_A": {"Cu": [2.45, 2.49, 2.55, 2.56, 2.58, 2.59, 2.59, 2.6, 2.64, 2.66]}, "next_atom_beyond_those_A": 3.36, "Voronoi_volume_A3": 14.2, "from_the_nearest_Cu_site_A": 0.13, "Bader_charge_e": -0.37}, "emptiest_Cu_site_before_it_was_emptied": {"height_A": -2.75, "neighbours_A": {"Cu": [2.49, 2.49, 2.51, 2.51, 2.51, 2.51, 2.51, 2.51, 2.52, 2.56]}, "next_atom_beyond_those_A": 3.47, "Voronoi_volume_A3": 13.0}, "nearest_atom_to_that_site_now_A": 2.39, "Rh_to_that_A": 2.42, "over_the_lowest_form_eV": {"r²SCAN": 0.42}}, {"form": "E", "Rh": {"height_A": -2.68, "neighbours_A": {"Cu": [2.51, 2.52, 2.53, 2.54, 2.55, 2.56, 2.57, 2.57, 2.57]}, "next_atom_beyond_those_A": 3.47, "Voronoi_volume_A3": 14.9, "from_the_nearest_Cu_site_A": 0.07, "Bader_charge_e": -0.36}, "emptiest_Cu_site_before_it_was_emptied": {"height_A": -2.68, "neighbours_A": {"Cu": [2.41, 2.51, 2.51, 2.53, 2.54, 2.55, 2.55, 2.56, 2.56, 2.56, 2.56]}, "next_atom_beyond_those_A": 3.48, "Voronoi_volume_A3": 12.3}, "nearest_atom_to_that_site_now_A": 2.34, "Rh_to_that_A": 2.49, "over_the_lowest_form_eV": {"r²SCAN": 1.07}}], "main_hops": [{"hop": 1, "between_forms": ["one that isn't listed", "one that isn't listed"], "atoms_that_move_A": [["Rh", 2.49]], "Rh_at_the_top": {"height_A": -1.42, "neighbours_A": {"N": [2.28], "Cu": [2.42, 2.58, 2.6, 2.64, 2.81, 2.83], "Si": [2.47]}, "next_atom_beyond_those_A": 2.94, "Voronoi_volume_A3": 14.8, "Bader_charge_e": -0.2}, "top_over_the_lowest_form_eV": {"r²SCAN": 1.47}}, {"hop": 2, "between_forms": ["one that isn't listed", "one that isn't listed"], "atoms_that_move_A": [["Cu", 2.52]], "Cu_at_the_top": {"height_A": -2.54, "neighbours_A": {"Cu": [2.3, 2.43], "Rh": [2.47]}, "next_atom_beyond_those_A": 2.76, "Voronoi_volume_A3": 16.5, "Bader_charge_e": 0.15}, "top_over_the_lowest_form_eV": {"r²SCAN": 1.47}}, {"hop": 3, "between_forms": ["D", "E"], "atoms_that_move_A": [["Rh", 2.39]], "Rh_at_the_top": {"height_A": -2.5, "neighbours_A": {"Cu": [2.42, 2.48, 2.55, 2.63, 2.73, 2.89, 2.97, 2.99, 3.02, 3.04]}, "next_atom_beyond_those_A": 3.15, "Voronoi_volume_A3": 16.3, "Bader_charge_e": -0.25}, "top_over_its_two_ends_eV": {"r²SCAN": [1.07, 0.43]}, "top_over_the_lowest_form_eV": {"r²SCAN": 1.49}}], "lowest_route_along_[-101]": {"hops_in_a_repeat": 18, "repeat_A": {"[-101]": 3.79, "[1-21]": 6.57}, "highest_hop": 3, "migration_barrier_eV": {"r²SCAN": 1.49, "PBEsol": 1.45, "RPBE": 1.53}}, "lowest_route_along_[1-21]": {"hops_in_a_repeat": 18, "repeat_A": {"[-101]": 3.79, "[1-21]": 6.57}, "highest_hop": 3, "migration_barrier_eV": {"r²SCAN": 1.49, "PBEsol": 1.45, "RPBE": 1.53}}}, {"defect": "Rh as an interstitial, or on a site beside an interstitial Cu atom", "searched": {"PET-MAD": {"starts": 180, "forms": 26, "paths": 417}, "r²SCAN": {"forms": 13, "paths": 9, "further_tops_looked_at": 7}}, "forms": [{"form": "A", "Rh": {"height_A": -0.7, "neighbours_A": {"N": [2.11], "Si": [2.36], "Cu": [2.5, 2.52, 2.52, 2.55, 2.58, 2.62, 2.71]}, "next_atom_beyond_those_A": 2.96, "Voronoi_volume_A3": 12.8, "from_the_nearest_Cu_site_A": 0.06, "Bader_charge_e": -0.38}, "Cu_atom_farthest_off_a_site": {"height_A": -1.22, "neighbours_A": {"N": [2.03], "Si": [2.24], "Cu": [2.25, 2.3, 2.5, 2.54, 2.65]}, "next_atom_beyond_those_A": 2.71, "Voronoi_volume_A3": 12.0, "from_the_nearest_Cu_site_A": 1.86}, "Rh_to_that_A": 3.34, "host_atoms_well_off_their_sites": 1, "over_the_lowest_form_eV": {"r²SCAN": 0.0}}, {"form": "B", "Rh": {"height_A": -0.72, "neighbours_A": {"N": [2.12], "Si": [2.33], "Cu": [2.51, 2.53, 2.55, 2.56, 2.58, 2.59, 2.64]}, "next_atom_beyond_those_A": 3.02, "Voronoi_volume_A3": 12.7, "from_the_nearest_Cu_site_A": 0.05, "Bader_charge_e": -0.45}, "Cu_atom_farthest_off_a_site": {"height_A": -1.21, "neighbours_A": {"N": [1.98], "Cu": [2.25, 2.29], "Si": [2.3]}, "next_atom_beyond_those_A": 2.53, "Voronoi_volume_A3": 12.4, "from_the_nearest_Cu_site_A": 1.9}, "Rh_to_that_A": 4.0, "host_atoms_well_off_their_sites": 1, "over_the_lowest_form_eV": {"r²SCAN": 0.04}}, {"form": "C", "Rh": {"height_A": -1.05, "neighbours_A": {"N": [2.07], "Cu": [2.44, 2.44, 2.45, 2.74, 2.74, 2.75], "Si": [2.52, 2.52, 2.53]}, "next_atom_beyond_those_A": 3.29, "Voronoi_volume_A3": 13.1, "from_the_nearest_Cu_site_A": 2.22, "Bader_charge_e": -0.31}, "over_the_lowest_form_eV": {"r²SCAN": 0.48}}, {"form": "D", "Rh": {"height_A": -1.13, "neighbours_A": {"Si": [2.2], "N": [2.24], "Cu": [2.36, 2.44, 2.49, 2.53, 2.54]}, "next_atom_beyond_those_A": 2.97, "Voronoi_volume_A3": 13.4, "from_the_nearest_Cu_site_A": 1.78, "Bader_charge_e": -0.56}, "host_atoms_well_off_their_sites": 1, "over_the_lowest_form_eV": {"r²SCAN": 2.02}}], "main_hops": [{"hop": 1, "between_forms": ["one that isn't listed", "one that isn't listed"], "atoms_that_move_A": [["Cu", 3.09], ["Cu", 3.02], ["Rh", 2.68]], "Rh_at_the_top": {"height_A": -0.78, "neighbours_A": {"N": [2.05]}, "next_atom_beyond_those_A": 2.48, "Voronoi_volume_A3": 14.5, "Bader_charge_e": -0.13}, "top_over_the_lowest_form_eV": {"r²SCAN": 2.16}}, {"hop": 2, "between_forms": ["C", "D"], "atoms_that_move_A": [["Cu", 2.73], ["Rh", 1.3]], "Rh_at_the_top": {"height_A": -1.21, "neighbours_A": {"Si": [2.2], "N": [2.25], "Cu": [2.37, 2.37, 2.41, 2.5, 2.62, 2.63]}, "next_atom_beyond_those_A": 2.88, "Voronoi_volume_A3": 12.4, "Bader_charge_e": -0.55}, "top_over_its_two_ends_eV": {"r²SCAN": [1.74, 0.2]}, "top_over_the_lowest_form_eV": {"r²SCAN": 2.22}}], "lowest_route_along_[-101]": {"hops_in_a_repeat": 13, "repeat_A": {"[-101]": 3.79, "[1-21]": 6.57}, "highest_hop": 2, "migration_barrier_eV": {"r²SCAN": 2.22, "PBEsol": 2.38, "RPBE": 1.7}}, "lowest_route_along_[1-21]": {"hops_in_a_repeat": 13, "repeat_A": {"[-101]": 3.79, "[1-21]": 6.57}, "highest_hop": 2, "migration_barrier_eV": {"r²SCAN": 2.22, "PBEsol": 2.38, "RPBE": 1.7}}}], "result": {"in the perfect crystal": {"carried_in_r²SCAN_by": "Rh in place of Cu, with one Cu vacancy", "activation_energy_eV": {"r²SCAN": 2.38, "PBEsol": 2.5, "RPBE": 2.11}}, "along [-101]": {"carried_in_r²SCAN_by": "Rh in place of Cu, with one Cu vacancy", "activation_energy_eV": {"r²SCAN": 2.26, "PBEsol": 2.3, "RPBE": 1.99}}, "along [1-21]": {"carried_in_r²SCAN_by": "Rh in place of Cu, with one Cu vacancy", "activation_energy_eV": {"r²SCAN": 2.26, "PBEsol": 2.3, "RPBE": 1.99}}, "segregation_energy_eV_negative_if_bound": {"r²SCAN": -0.31, "PBEsol": -0.31, "RPBE": -0.28}, "easiest_top_over_the_lowest_state_in_the_perfect_crystal_eV": {"r²SCAN": 1.95, "PBEsol": 1.99, "RPBE": 1.71}, "easiest_direction_less_the_perfect_crystal_eV": {"r²SCAN": -0.13, "PBEsol": -0.2, "RPBE": -0.12}, "agreement": "The methods agree on the sign. In r²SCAN, PBEsol and RPBE the activation energy is lower along the interface. They span 0.08 eV, or 40% of the largest.", "with_the_segregation_energy_counted": {"about": "That difference plus the segregation energy is the change in the activation energy of the flux of Rh, while it's dilute and in equilibrium with the perfect crystal. A strongly bound one soon fills its sites, and then gains less.", "easiest_direction_less_the_perfect_crystal_eV": {"r²SCAN": -0.44, "PBEsol": -0.5, "RPBE": -0.4}, "agreement": "The methods agree on the sign. In r²SCAN, PBEsol and RPBE that flux has a lower activation energy along the interface. They span 0.10 eV, or 20% of the largest."}, "log10_rates": {"about": "The common logarithm of (kT/h) exp(−E/kT), per second, with that activation energy as E. The prefactor is assumed, and entropies and correlation are left out, so it may be off by a few powers of ten.", "at_100_C": {"easiest direction": {"r²SCAN": -17.6, "PBEsol": -18.2, "RPBE": -14.0, "spread": 4.2}, "perfect crystal": {"r²SCAN": -19.3, "PBEsol": -20.9, "RPBE": -15.6, "spread": 5.3}}, "at_400_C": {"easiest direction": {"r²SCAN": -3.8, "PBEsol": -4.1, "RPBE": -1.8, "spread": 2.3}, "perfect crystal": {"r²SCAN": -4.7, "PBEsol": -5.6, "RPBE": -2.7, "spread": 2.9}}}}, "structures": {"of": "Rh in place of Cu, with one Cu vacancy, at the interface, relaxed in r²SCAN", "cell_A": [[7.5849, 0.0, 0.0], [-3.7924, 6.5687, 0.0], [0.0, 0.0, 25.8632]], "interface_at_z_A": 12.93, "symbols": "Si Si Si N N N N Si Si Si N N N N Cu Cu Cu Cu Cu Cu Cu Cu Cu Si Si Si N N N N Si Si Si N N N N Si Si Si N N N N Si Si Si N N N N Si Si Si N N N N Si Si Si N N N N Cu Cu Cu Cu Cu Cu Cu Cu Cu Cu Cu Cu Cu Cu Cu Cu Cu Cu Cu Cu Cu Cu Cu Cu Cu Cu Cu Cu Cu Cu Cu Cu Cu Cu Cu Cu Cu Cu Cu Cu Cu Cu Cu Cu Cu Cu Cu Cu Cu Rh", "lowest_form_A": [[0.22, 2.67, 22.4], [1.38, 5.42, 22.4], [-1.58, 5.06, 22.4], [0.01, 4.39, 22.44], [6.22, 1.98, 22.35], [2.78, 4.4, 22.35], [2.4, 0.21, 22.35], [3.6, 3.95, 23.8], [2.38, 1.15, 23.8], [5.42, 1.49, 23.8], [3.8, 2.2, 23.8], [-2.41, 4.61, 23.84], [1.02, 2.18, 23.84], [1.41, 6.37, 23.84], [2.53, 3.04, 25.83], [1.3, 5.21, 25.47], [3.7, 0.68, 25.83], [5.16, 2.87, 25.83], [3.75, 5.14, 25.85], [6.37, 0.77, 25.85], [0.07, 2.86, 25.47], [-1.35, 5.09, 25.47], [1.28, 0.68, 25.85], [0.2, 2.66, 13.61], [1.42, 5.52, 13.6], [-1.61, 5.01, 13.6], [0.04, 4.4, 13.42], [6.14, 2.12, 13.71], [2.76, 4.48, 13.67], [2.38, 0.18, 13.6], [3.57, 3.95, 15.06], [2.38, 1.16, 15.05], [5.32, 1.54, 15.12], [3.74, 2.22, 15.01], [-2.4, 4.6, 15.11], [0.98, 2.18, 15.09], [1.34, 6.4, 15.13], [0.18, 2.68, 16.55], [1.38, 5.43, 16.55], [-1.59, 5.08, 16.55], [-0.0, 4.39, 16.52], [6.18, 1.98, 16.56], [2.79, 4.42, 16.55], [2.37, 0.24, 16.53], [3.59, 3.92, 18.0], [2.4, 1.17, 17.99], [5.36, 1.52, 18.01], [3.78, 2.2, 18.0], [-2.41, 4.62, 18.01], [0.99, 2.19, 18.0], [1.4, 6.36, 18.02], [0.2, 2.68, 19.47], [1.38, 5.42, 19.47], [-1.59, 5.07, 19.47], [-0.0, 4.39, 19.47], [6.2, 1.97, 19.46], [2.79, 4.41, 19.46], [2.38, 0.23, 19.45], [3.6, 3.92, 20.9], [2.4, 1.17, 20.9], [5.38, 1.51, 20.91], [3.79, 2.2, 20.93], [-2.4, 4.62, 20.92], [1.01, 2.19, 20.92], [1.4, 6.36, 20.93], [3.81, 2.19, 1.98], [2.5, 4.41, 1.97], [1.27, 6.56, 1.95], [-1.21, 2.21, 1.97], [-2.5, 4.38, 1.95], [0.01, 0.0, 2.01], [1.27, 2.2, 1.95], [0.02, 4.38, 1.68], [-1.26, 6.52, 1.97], [5.08, 1.46, 4.02], [3.81, 3.66, 4.01], [2.54, 5.84, 4.03], [0.02, 1.47, 4.03], [-1.23, 3.66, 3.98], [-2.51, 5.83, 4.03], [2.54, 1.45, 4.01], [1.27, 3.66, 3.99], [0.02, 5.82, 3.99], [0.03, 2.92, 6.08], [-1.23, 5.1, 6.08], [1.29, 0.72, 6.09], [2.55, 2.91, 6.06], [1.28, 5.1, 6.09], [3.82, 0.72, 6.07], [5.08, 2.92, 6.06], [3.82, 5.1, 6.08], [6.35, 0.72, 6.08], [1.3, 2.18, 8.13], [0.03, 4.37, 8.17], [2.56, -0.02, 8.15], [3.83, 2.18, 8.13], [2.56, 4.36, 8.13], [5.09, 0.0, 8.14], [6.34, 2.18, 8.13], [-2.5, 4.38, 8.14], [0.03, -0.01, 8.14], [2.56, 1.47, 10.18], [1.3, 3.62, 10.22], [0.06, 5.83, 10.21], [5.06, 1.46, 10.22], [3.83, 3.63, 10.21], [2.56, 5.78, 10.17], [0.03, 1.48, 10.17], [-1.24, 3.67, 10.19], [-2.48, 5.84, 10.26], [5.14, 3.03, 12.27], [3.89, 5.07, 12.22], [1.22, 1.01, 12.22], [3.73, 0.7, 12.24], [6.27, 0.64, 12.25]], "top_of_the_easiest_route_A": [[0.22, 2.67, 22.4], [1.38, 5.42, 22.4], [-1.58, 5.06, 22.4], [0.01, 4.39, 22.44], [6.22, 1.98, 22.35], [2.78, 4.4, 22.35], [2.4, 0.21, 22.35], [3.6, 3.95, 23.8], [2.38, 1.15, 23.8], [5.42, 1.49, 23.8], [3.8, 2.2, 23.8], [-2.41, 4.61, 23.84], [1.02, 2.18, 23.84], [1.41, 6.37, 23.84], [2.53, 3.04, 25.83], [1.3, 5.21, 25.47], [3.7, 0.68, 25.83], [5.16, 2.87, 25.83], [3.75, 5.14, 25.85], [6.37, 0.77, 25.85], [0.07, 2.86, 25.47], [-1.35, 5.09, 25.47], [1.28, 0.68, 25.85], [0.27, 2.6, 13.59], [1.37, 5.41, 13.58], [-1.63, 4.97, 13.6], [-0.0, 4.32, 13.48], [6.26, 1.92, 13.59], [2.73, 4.34, 13.66], [2.44, 0.11, 13.63], [3.59, 3.86, 15.08], [2.43, 1.1, 15.06], [5.41, 1.46, 15.04], [3.81, 2.15, 14.98], [-2.41, 4.56, 15.11], [1.03, 2.13, 15.1], [1.4, 6.32, 15.08], [0.21, 2.63, 16.54], [1.4, 5.38, 16.54], [-1.57, 5.04, 16.55], [0.01, 4.35, 16.51], [6.21, 1.92, 16.52], [2.8, 4.36, 16.54], [2.4, 0.19, 16.54], [3.6, 3.89, 18.0], [2.42, 1.14, 17.99], [5.39, 1.48, 17.98], [3.8, 2.17, 17.98], [-2.4, 4.59, 18.01], [1.01, 2.15, 18.0], [1.42, 6.33, 17.99], [0.21, 2.65, 19.46], [1.39, 5.4, 19.46], [-1.58, 5.05, 19.47], [0.01, 4.37, 19.46], [6.21, 1.94, 19.44], [2.8, 4.38, 19.45], [2.39, 0.21, 19.45], [3.6, 3.91, 20.91], [2.41, 1.16, 20.9], [5.39, 1.5, 20.9], [3.8, 2.19, 20.93], [-2.4, 4.61, 20.92], [1.01, 2.18, 20.92], [1.41, 6.35, 20.92], [3.8, 2.24, 2.0], [2.5, 4.45, 1.97], [1.26, 6.61, 1.97], [-1.22, 2.25, 1.97], [-2.51, 4.42, 1.96], [0.0, 0.04, 2.02], [1.26, 2.25, 1.96], [0.01, 4.43, 1.68], [-1.26, 6.57, 1.98], [5.07, 1.55, 4.04], [3.79, 3.75, 4.03], [2.52, 5.93, 4.06], [-0.0, 1.55, 4.05], [-1.25, 3.75, 4.0], [-2.52, 5.92, 4.05], [2.52, 1.54, 4.03], [1.25, 3.74, 4.0], [0.01, 5.91, 4.01], [-0.02, 3.05, 6.12], [-1.26, 5.23, 6.1], [1.23, 0.88, 6.11], [2.52, 3.04, 6.09], [1.27, 5.22, 6.12], [3.79, 0.84, 6.09], [5.05, 3.05, 6.09], [3.8, 5.25, 6.11], [6.3, 0.86, 6.13], [1.24, 2.43, 8.22], [0.02, 4.55, 8.21], [2.44, 0.2, 8.12], [3.79, 2.31, 8.14], [2.6, 4.53, 8.17], [5.06, 0.1, 8.2], [6.3, 2.36, 8.22], [-2.51, 4.55, 8.15], [-0.05, 0.21, 8.2], [2.44, 1.74, 10.22], [-0.28, 6.15, 10.13], [5.06, 1.49, 10.21], [3.95, 3.68, 10.2], [-0.0, 1.76, 10.34], [-1.18, 3.89, 10.25], [-2.75, 6.0, 10.21], [2.43, 2.96, 12.26], [6.23, 0.42, 12.1], [5.2, 2.91, 12.22], [3.94, 5.02, 12.22], [1.2, 0.83, 12.23], [3.79, 0.67, 12.26], [1.6, 4.65, 10.43]]}, "notes_on_the_results": {"doubts": ["For Rh as an interstitial, or on a site beside an interstitial Cu atom, at the interface: in this narrow cell it can travel through its periodic image, by a closed row of displaced atoms or by leaving a part of itself behind, which is no lone defect's route. Such forms, and the hops whose proposed paths do so, were set aside. "]}, "run_times": ["search for forms and paths on the learned potential PET-MAD, 26 runs (107 to 117 atoms): 2 to 3,417 s each on 8 vCPUs (AMD EPYC, AMD EPYC 9755, Intel Xeon).", "search for forms and paths on the learned potential PET-MAD, 4 runs (115 to 117 atoms): 63 to 2,704 s each on 16 vCPUs (AMD EPYC, AMD EPYC 9755, Intel Xeon).", "force constants on the learned potential PET-MAD, from which DFT's optimiser starts, 20 runs (115 to 117 atoms): 30 to 156 s each on 8 vCPUs (AMD EPYC, AMD EPYC 9755, Intel Xeon).", "r²SCAN relaxations of forms, paths and saddles in the DFT code, 26 runs (115 to 117 atoms): 10 to 134 s each on one H100.", "r²SCAN single point, with a search for lower electronic states, in the DFT code, 22 runs (107 to 117 atoms): 30 to 53 s each on one H100.", "PBEsol stresses of the perfect crystal, for its lattice, in the DFT code (1 atoms): 4 s on 16 vCPUs (AMD EPYC).", "PBEsol single point, with a search for lower electronic states, in the DFT code, 12 runs (107 to 117 atoms): 20 to 30 s each on one H100.", "RPBE stresses of the perfect crystal, for its lattice, in the DFT code (1 atoms): 5 s on 16 vCPUs (AMD EPYC).", "RPBE single point, with a search for lower electronic states, in the DFT code, 12 runs (107 to 117 atoms): 21 to 34 s each on one H100.", "r²SCAN single point, with a search for lower electronic states, in the DFT code (116 atoms): 39 s on one H200.", "PBEsol single point, with a search for lower electronic states, in the DFT code (116 atoms): 24 s on one H200.", "RPBE single point, with a search for lower electronic states, in the DFT code (116 atoms): 19 s on one H200.", "r²SCAN relaxations of forms, paths and saddles in the DFT code, 7 runs (107 to 108 atoms): 209 to 522 s each on 8 vCPUs (AMD EPYC 9755)."]}